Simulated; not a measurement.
{"formula": "Zr4RhPd3", "space_group": "Pm", "property": "electric field gradients and quadrupole couplings", "method": {"name": "r²SCAN", "program": "our DFT code", "known_error": "In our tests on 74 crystals, 83 quadrupole couplings of various elements lay typically 10% from the measured ones, and within 25% four times in five, though small ones can be far off."}, "notes": ["The gradients are for atoms at rest. Vzz is the tensor's principal value of largest size. A coupling is the size of eQVzz/h, for the isotope's tabulated quadrupole moment Q (Stone, IAEA, INDC(NDS)-0833, 2021). A site's number counts its element's sites in the structure's order."], "caution": "Some of these results are doubtful; see the notes after them.", "values": {"sites": {"Zr1": {"Vzz_1e21_V_per_m2": 5.59, "asymmetry": 0.97, "isotope": "91Zr", "quadrupole_coupling_size_MHz": 23.8, "highest_NQR_line_MHz": 6.32}, "Zr2": {"Vzz_1e21_V_per_m2": 6.66, "asymmetry": 0.81, "isotope": "91Zr", "quadrupole_coupling_size_MHz": 28.3, "highest_NQR_line_MHz": 7.73}, "Zr3": {"Vzz_1e21_V_per_m2": 5.58, "asymmetry": 0.42, "isotope": "91Zr", "quadrupole_coupling_size_MHz": 23.8, "highest_NQR_line_MHz": 6.89}, "Zr4": {"Vzz_1e21_V_per_m2": 7.0, "asymmetry": 0.39, "isotope": "91Zr", "quadrupole_coupling_size_MHz": 29.8, "highest_NQR_line_MHz": 8.68}, "Rh": {"Vzz_1e21_V_per_m2": 6.88, "asymmetry": 0.26}, "Pd1": {"Vzz_1e21_V_per_m2": 6.16, "asymmetry": 0.04, "Vzz_axis": "at 90° to its shortest bond (to Zr)", "isotope": "105Pd", "quadrupole_coupling_size_MHz": 98.4, "highest_NQR_line_MHz": 29.5}, "Pd2": {"Vzz_1e21_V_per_m2": 7.83, "asymmetry": 0.01, "Vzz_axis": "at 55° to its shortest bond (to Zr)", "isotope": "105Pd", "quadrupole_coupling_size_MHz": 125, "highest_NQR_line_MHz": 37.5}, "Pd3": {"Vzz_1e21_V_per_m2": 7.29, "asymmetry": 0.06, "Vzz_axis": "at 90° to its shortest bond (to Zr)", "isotope": "105Pd", "quadrupole_coupling_size_MHz": 116, "highest_NQR_line_MHz": 34.9}}}, "structure": {"cell": {"a": 5.443, "b": 4.403, "c": 6.267, "beta": 90.54}, "sites": [["Zr", "1a", 0, 0, 0], ["Zr", "1a", 0.2269, 0, 0.5023], ["Zr", "1b", 0.5109, 0.5, 0.1432], ["Zr", "1b", 0.7116, 0.5, 0.6563], ["Rh", "1a", 0.5252, 0, 0.8722], ["Pd", "1a", 0.7101, 0, 0.3739], ["Pd", "1b", 0.0221, 0.5, 0.2853], ["Pd", "1b", 0.2011, 0.5, 0.7785]], "relaxed_in": "r²SCAN", "starting_structure": "a guess, made by putting other elements into another crystal's structure, and relaxing or resizing it with learned potentials"}, "ground_state": {"method": "r²SCAN", "program": "our DFT code", "energy_above_hull_meV_per_atom": 1, "magnetic_order": "none"}, "notes_on_the_results": {"notes": ["By Löwdin's projections, Pd1's d orbitals hold 9.19 electrons, and dxy + dx²−y² − (dxz + dyz)/2 − dz² is −0.05, with z along the axis of Vzz; Pd2's d orbitals hold 9.20 electrons, and dxy + dx²−y² − (dxz + dyz)/2 − dz² is −0.04, with z along the axis of Vzz; Pd3's d orbitals hold 9.18 electrons, and dxy + dx²−y² − (dxz + dyz)/2 − dz² is −0.06, with z along the axis of Vzz. These counts move charge from anions to cations, so they compare only between sites with like neighbours, and to about 0.03 electron. A positive imbalance makes Vzz more positive, but uneven p orbitals, which aren't counted, often outweigh it.", "The gradient at Pd1, Pd2 and Pd3 is what is left of large parts that cancel. In our repeats of gradients over 0.3 × 10²¹ V/m² that passed our other checks, our DFT code's and VASP's sizes differed by over a quarter at 3 of 36 sites of Pd and 12 of 55 of Pt.", "At Zr1, Zr2, Zr3, Zr4 and Rh, a coarser mesh of k-points may change the gradient by up to a quarter, or by 0.04 × 10²¹ V/m² where it is small.", "Where the asymmetry is near 1, Vzz's sign and axis say little."]}, "run_times": {"this_property": ["Our DFT code, r²SCAN single point with electric field gradients, 2 runs (8 atoms): 36 s (1,200 k-points) and 65 s (2,574 k-points) on 16 vCPUs (AMD EPYC).", "Our DFT code, r²SCAN single point (8 atoms, 560 k-points): 25 s on 16 vCPUs (AMD EPYC).", "Together these used 34 vCPU-minutes."]}}